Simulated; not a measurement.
{"material": "amorphous Ge₄₁As₂₁Te₂₂Se₁₆", "family": "infrared chalcogenide glasses", "design": {"base": "Ge", "second": "Se", "second_percent": 16, "third": "Te", "third_percent": 22, "fourth": "As", "fourth_percent": 21}, "nominal_atomic_percent": {"As": 21.0, "Ge": 41.0, "Se": 16.0, "Te": 22.0}, "method": "One cell of this glass, which learned potentials quenched from the melt and DFT then relaxed. One cell's values scatter about the glass's. The melts were cooled under a load, which was chosen to bring six trial glasses near their measured densities. So fast a quench leaves more disorder than a real glass has, and the composition may really crystallise or unmix. VASP then calculated the cells in r²SCAN+rVV10 at one k-point, without spin. A cell counts as relaxed if no force is over 0.15 eV/Å. A learned potential proposes how the ions follow a strain or a field, and directions in which it slides are pinned. That can leave one cell's modulus a fifth too high. The moduli are Voigt's averages, an upper bound. Neighbours are counted within 0.4 Å of the sum of their covalent radii but not across four-membered rings, and their means are over the atoms. The mean bond length averages each kind of bond's median. The formation energy is from the elements' crystals and molecules, whose runs had their own cutoff and k-meshes, with no correction. The electrons' responses are plain r²SCAN's. The spectrum is of independent electrons on a finer mesh, with the empty bands raised by HSE06's shift. Tauc's line is fitted where α is 100,000 to 400,000 per cm. The index is at 1550 nm, from that spectrum alone. The index leaves out the defects' absorption, below the Tauc gap or under 0.25 eV in r²SCAN. A nearly gapless cell's index can be a fifth from the others'.", "check_against_measurements": {"summary": "Against measurements on chalcogenide films and glasses, this method's mean error, and its root-mean-square error in a change, were: density 3% low and 4% (32 cases, and 1 with no value); Young's modulus 14% low and 20% (32 cases); index 7% high and 11% (18 cases); dielectric constant κ 4% high and 24% (8 cases, and 2 with no value); Tauc gap 22% low and 29% (27 cases). Over amorphous materials of all sorts, they were 1% high and 2% for 50 bond lengths, and 1% high and 13% for 53 coordination numbers. Between like materials the Tauc gap did no better than predicting no change. There were too few cases to judge dielectric constant κ. No formation energy or thermal conductivity was compared.", "properties": {"density": {"bar": "met", "least_change_taken_as_resolved": "10%"}, "Young's modulus": {"bar": "missed, with an error in a change of 20%, against a bar of 13% and 44% for predicting no change", "least_change_taken_as_resolved": "22%"}, "refractive index": {"bar": "missed, with an error in a change of 11%, against a bar of 3.5% and 22% for predicting no change", "least_change_taken_as_resolved": "13%"}, "mean bond length": {"bar": "missed, with an error in a change of 2.7% among films, against a bar of 2% and 22% for predicting no change", "least_change_taken_as_resolved": "4%"}, "mean coordination number": {"bar": "missed, with an error in a change of 13% (15% among films), against a bar of 10% and 69% for predicting no change", "least_change_taken_as_resolved": "17%"}}, "failed": {"Tauc gap, between like materials": "an error in a change of 29%, against a bar of 9% and 24% for predicting no change"}}, "atoms_in_the_cell": {"As": 20, "Ge": 40, "Se": 16, "Te": 22}, "density_g_per_cm3": 5.119, "youngs_modulus_gpa": 31.109, "mean_coordination": 3.0, "mean_bond_length_angstrom": 2.544, "formation_energy_ev_per_atom": 0.01, "static_dielectric_constant": 20.35, "refractive_index": 4.031, "tauc_gap_ev": 0.752, "bulk_modulus_gpa": 22.864, "shear_modulus_gpa": 12.217, "electronic_dielectric_constant": 12.981, "hse06_gap_between_levels_at_gamma_ev": 0.909, "failures": [], "structure_from_the_learned_potential": {"cubic_cell_side_angstrom": 13.966, "positions_angstrom": {"As": [[0.633, 13.03, 11.72], [6.161, 3.03, 7.185], [8.256, 9.879, 11.759], [9.283, 13.541, 1.067], [10.216, 8.569, 12.478], [2.599, 4.258, 9.038], [11.507, 3.209, 12.828], [10.809, 8.696, 6.56], [3.293, 2.365, 13.939], [12.168, 8.812, 2.853], [5.023, 6.161, 13.78], [10.566, 11.51, 0.605], [7.172, 5.985, 12.574], [10.02, 5.143, 1.16], [10.924, 0.647, 9.928], [4.303, 3.496, 5.709], [12.247, 12.508, 3.709], [0.542, 0.765, 9.92], [10.627, 10.728, 3.021], [12.784, 11.93, 7.291]], "Ge": [[8.948, 7.009, 13.938], [7.227, 12.343, 1.598], [10.076, 12.188, 10.598], [3.536, 11.82, 0.395], [0.498, 9.633, 2.415], [7.19, 10.32, 0.071], [10.42, 7.212, 10.419], [12.651, 2.187, 10.852], [4.229, 0.901, 11.039], [8.037, 4.929, 2.676], [12.683, 12.549, 1.292], [4.902, 8.222, 9.697], [1.692, 10.976, 4.16], [4.762, 9.193, 6.148], [12.23, 6.213, 2.155], [10.489, 6.144, 6.716], [11.641, 5.238, 11.298], [4.318, 8.558, 1.788], [12.688, 0.138, 8.356], [4.991, 3.806, 12.943], [1.485, 9.327, 9.154], [3.212, 5.521, 6.868], [7.57, 13.95, 8.756], [8.743, 1.601, 12.203], [11.779, 8.555, 8.805], [9.112, 1.881, 8.876], [12.764, 8.181, 5.174], [2.893, 2.372, 7.392], [5.564, 5.347, 2.087], [11.981, 10.924, 9.432], [7.984, 3.495, 5.684], [13.618, 4.226, 13.612], [7.857, 9.882, 8.04], [13.475, 1.825, 2.509], [5.958, 0.574, 7.027], [2.297, 6.34, 4.215], [1.296, 0.815, 6.218], [10.294, 13.937, 3.296], [7.085, 12.21, 4.212], [6.945, 7.879, 11.05]], "Se": [[4.954, 10.005, 13.33], [0.313, 11.014, 0.485], [13.316, 0.713, 0.379], [3.91, 10.658, 3.093], [4.781, 6.902, 3.88], [5.115, 13.286, 5.17], [8.509, 3.41, 10.532], [9.945, 2.813, 6.856], [9.089, 12.186, 8.261], [8.833, 13.585, 5.138], [0.176, 4.091, 1.956], [5.185, 7.002, 7.544], [13.852, 7.457, 8.937], [7.863, 2.639, 3.463], [4.003, 0.444, 8.463], [12.755, 4.159, 9.473]], "Te": [[1.45, 8.666, 5.63], [12.933, 1.832, 6.444], [1.434, 12.363, 7.412], [6.732, 13.682, 11.227], [7.369, 9.757, 5.325], [12.548, 5.58, 4.92], [7.93, 8.521, 1.82], [13.16, 6.695, 12.957], [1.617, 0.658, 3.61], [1.728, 7.524, 1.5], [5.024, 4.062, 10.23], [11.047, 2.441, 3.273], [7.244, 2.848, 0.059], [8.198, 6.07, 5.166], [3.136, 12.36, 11.465], [8.275, 6.699, 9.086], [5.193, 10.617, 8.584], [1.738, 3.63, 12.244], [5.316, 13.812, 0.809], [3.866, 3.375, 2.42], [2.762, 7.748, 10.934], [13.87, 10.518, 11.124]]}}, "structure_relaxed_by_dft": {"cubic_cell_side_angstrom": 14.008, "positions_angstrom": {"As": [[0.59, 13.063, 11.757], [6.292, 3.144, 7.03], [8.277, 9.942, 11.881], [9.277, 13.51, 1.083], [10.284, 8.687, 12.53], [2.563, 4.246, 9.111], [11.41, 3.401, 12.971], [10.688, 8.799, 6.561], [3.375, 2.356, 13.918], [12.051, 8.707, 2.716], [5.169, 6.148, 13.677], [10.607, 11.512, 0.554], [7.335, 6.004, 12.525], [10.26, 5.103, 0.959], [11.005, 0.702, 9.89], [4.31, 3.761, 5.763], [12.35, 12.459, 3.63], [0.585, 0.744, 9.943], [10.65, 10.711, 2.961], [12.898, 12.023, 7.203]], "Ge": [[9.085, 7.008, 13.939], [7.256, 12.252, 1.66], [10.216, 12.319, 10.592], [3.464, 11.729, 0.606], [0.381, 9.517, 2.388], [7.172, 10.203, 0.188], [10.507, 7.298, 10.461], [12.767, 2.185, 11.013], [4.182, 0.968, 10.894], [7.973, 4.349, 1.727], [12.777, 12.501, 1.22], [4.935, 8.383, 9.926], [1.411, 11.053, 4.091], [4.507, 9.174, 6.168], [12.364, 6.015, 2.313], [10.276, 6.267, 6.738], [11.772, 5.353, 11.39], [4.333, 8.425, 2.213], [12.79, 0.176, 8.347], [5.019, 3.859, 12.815], [1.625, 9.315, 9.152], [3.249, 5.676, 7.086], [7.609, 0.102, 8.709], [8.847, 1.556, 12.084], [11.807, 8.623, 8.766], [9.198, 1.983, 8.809], [12.549, 8.206, 5.102], [2.933, 2.444, 7.364], [5.725, 5.617, 2.027], [12.066, 11.016, 9.34], [8.061, 3.581, 5.419], [13.631, 4.236, 13.766], [7.692, 10.035, 8.326], [13.546, 1.711, 2.553], [6.049, 0.678, 6.908], [2.06, 6.537, 4.686], [1.387, 0.848, 6.188], [10.366, 13.888, 3.259], [7.161, 12.142, 4.265], [7.053, 7.918, 11.08]], "Se": [[4.899, 9.916, 13.605], [0.214, 10.816, 0.375], [13.508, 0.635, 0.385], [3.712, 10.666, 3.203], [4.474, 7.191, 4.559], [5.223, 13.368, 5.101], [8.593, 3.47, 10.532], [9.971, 2.838, 6.726], [9.057, 12.247, 8.318], [9.01, 13.404, 5.166], [0.23, 4.005, 2.067], [5.209, 7.201, 7.789], [13.91, 7.522, 8.979], [7.988, 2.446, 3.29], [4.085, 0.492, 8.329], [12.823, 4.169, 9.598]], "Te": [[1.066, 8.889, 5.783], [13.109, 1.954, 6.518], [1.494, 12.429, 7.416], [6.699, 13.812, 11.161], [7.234, 9.786, 5.561], [12.555, 5.568, 5.104], [8.036, 8.404, 1.889], [13.33, 6.743, 13.104], [1.784, 0.782, 3.595], [1.806, 7.412, 1.73], [5.032, 4.082, 10.105], [11.076, 2.354, 3.22], [7.136, 2.529, 13.917], [8.324, 6.104, 4.914], [3.137, 12.498, 11.601], [8.386, 6.729, 9.092], [5.178, 10.83, 9.026], [1.641, 3.545, 12.318], [5.262, 13.698, 1.053], [3.921, 3.626, 2.164], [2.749, 7.744, 11.06], [13.976, 10.56, 11.004]]}}, "run_times": ["melt and quench on a learned NEP in LAMMPS, and an anneal on PET-MAD-S 1.6, 6 runs (98 to 102 atoms): 881 to 931 s each on 4 vCPUs (Intel Xeon).", "r²SCAN+rVV10 relaxation in VASP, 6 runs (98 to 102 atoms): 611 to 995 s each on 16 vCPUs (AMD EPYC, Intel Xeon).", "r²SCAN response to a field in VASP, 3 runs (98 to 102 atoms): 2,095 to 3,374 s each on 16 vCPUs (AMD EPYC).", "r²SCAN+rVV10 force constants in VASP, 3 runs (98 to 102 atoms): 565 to 626 s each on 16 vCPUs (AMD EPYC).", "r²SCAN+rVV10 elastic constants in VASP, 6 runs (98 to 102 atoms): 564 to 1,368 s each on 16 vCPUs (AMD EPYC, Intel Xeon).", "HSE06 levels in VASP, 4 runs (98 to 102 atoms): 124 to 170 s each on 16 vCPUs (AMD EPYC, Intel Xeon).", "r²SCAN optical spectrum in VASP, 4 runs (98 to 102 atoms): 361 to 658 s each on 16 vCPUs (AMD EPYC, Intel Xeon).", "r²SCAN response to a field in VASP, with no result: 66 s on 16 vCPUs (Intel Xeon)."]}